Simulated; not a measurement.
{"series": "About 7.5 foreign atoms per nm² between C54 TiSi2(001) and Mo(110)", "what_changes": "their element", "about": "These values are gathered from the members' own records, and the series may have further members that aren't given here. A pair of members is compared in the methods that have both. The methods disagree on it if two put it in opposite orders, each by more than any stated margin, and it's otherwise too close to tell if one is within that margin. Signs are counted likewise. A percentage is null where the mean size is within the margin. Agreement between methods doesn't show that they're right.", "quantities": [{"quantity": "the specific resistance at 300 K, in fΩ m²", "methods_and_checks": ["Landauer transmission at zero bias between perfect leads, by plane-wave DFT, with every method on one structure. The value is 1/G − (1/G₁ + 1/G₂)/2, where G₁ and G₂ are the ballistic conductances of the two leads alone. A join with foreign atoms is in the lowest form that was found with the conductors' faces free to rearrange, and not as a process would leave it. Leads of one conductor are aligned or twinned, so their clean join has no ordinary grain boundary and little or no resistance, whereas two conductors' has its own. Its values can differ twofold between nearly tied forms, or between repeats. This method missed its lab check. On sharp joins of 27 pairs of elemental metals, the main method differed from the resistances measured in cold, mostly sputtered multilayers by a factor of 1.8 on average, with 16 too high, and several off by over threefold. A magnet counted by a quarter of the sum of its two spins' resistances. Without the 4 pairs that mix most in those samples the mean factor was 1.6. Where two pairs' measurements differ by over 75%, it ordered them rightly 83% of the time. Through a layer of h-BN it was many orders of magnitude under the one measurement, whose transferred sheet may not have been in clean contact. We found no usable measurement for a conducting liner, a residue or a compound's join."], "members": [{"member": "C", "note": "It has 7.7 per nm². 4:11 cells of TiSi2:Mo, with their closest rows 13° apart and strains of up to 2.0%. From the bottom up, the repeat's layers of atoms around the C are 8 Si + 4 Ti / 10 Mo + 3 C / 3 C / 11 Mo / 11 Mo, with 2.2, 0.9, 1.5 and 2.2 Å between their mean heights. The plane there that the fewest bonds between the leads' atoms cross has 63% as many as in the lower crystal, counting a bond as fading from 2.8 to 3.12 Å. Other forms, in r²SCAN: 2.16 (0.01 J/m² higher) and 1.92 (0.02 J/m² higher).", "r²SCAN": 1.99, "PBEsol": 1.95, "LAK": 2.02}, {"member": "Cl", "note": "It has 7.7 per nm². 4:11 cells of TiSi2:Mo, with their closest rows 13° apart and strains of up to 2.0%. From the bottom up, the repeat's layers of atoms around the Cl are 8 Si + 4 Ti / 3 Cl + 3 Mo + 2 Si + 2 Ti / 1 Cl / 6 Si + 2 Cl + 2 Ti (over 0.8 Å) / 11 Mo / 11 Mo, with 2.3, 1.0, 1.4, 2.1 and 2.2 Å between their mean heights. The plane there that the fewest bonds between the leads' atoms cross has 49% as many as in the lower crystal, counting a bond as fading from 2.8 to 3.12 Å. Other forms, in r²SCAN: 3.44 (0.05 J/m² higher) and 3.68 (0.08 J/m² higher).", "r²SCAN": 3.42, "PBEsol": 3.24, "LAK": 3.54}, {"member": "F", "note": "It has 7.7 per nm². 4:11 cells of TiSi2:Mo, with their closest rows 13° apart and strains of up to 2.0%. From the bottom up, the repeat's layers of atoms around the F are 8 Si + 4 Ti / 8 Si + 4 Ti / 6 F + 4 Si + 3 Ti (over 1.3 Å) / 6 Si + 3 Mo + 2 Ti (over 0.8 Å) / 11 Mo, with 2.1, 2.4, 2.1 and 2.2 Å between their mean heights. The plane there that the fewest bonds between the leads' atoms cross has 57% as many as in the lower crystal, counting a bond as fading from 2.8 to 3.12 Å. Other forms, in r²SCAN: 3.82 (0.03 J/m² higher) and 3.2 (0.04 J/m² higher).", "r²SCAN": 3.97, "PBEsol": 3.77, "LAK": 4.1}, {"member": "N", "note": "It has 7.7 per nm². 4:11 cells of TiSi2:Mo, with their closest rows 13° apart and strains of up to 2.0%. From the bottom up, the repeat's layers of atoms around the N are 8 Si + 4 Ti / 8 Si + 4 Ti / 9 Mo + 4 N / 2 N / 11 Mo / 11 Mo, with 2.2, 2.1, 1.0, 1.4 and 2.2 Å between their mean heights. The plane there that the fewest bonds between the leads' atoms cross has 65% as many as in the lower crystal, counting a bond as fading from 2.8 to 3.12 Å. Other forms, in r²SCAN: 1.91 (0.04 J/m² higher) and 2.05 (0.04 J/m² higher).", "r²SCAN": 1.96, "PBEsol": 1.93, "LAK": 1.98}, {"member": "O", "note": "It has 7.7 per nm². 4:11 cells of TiSi2:Mo, with their closest rows 13° apart and strains of up to 2.0%. From the bottom up, the repeat's layers of atoms around the O are 8 Si + 4 Ti / 8 Si + 4 Ti / 5 Si + 4 Ti + 3 O (over 0.8 Å) / 7 Si + 3 O + 2 Mo + 2 Ti (over 1.5 Å) / 11 Mo, with 2.1, 2.1, 2.3 and 2.3 Å between their mean heights. The plane there that the fewest bonds between the leads' atoms cross has 55% as many as in the lower crystal, counting a bond as fading from 2.8 to 3.12 Å. Other forms, in r²SCAN: 3.16 (0.01 J/m² higher) and 3.13 (0.02 J/m² higher).", "r²SCAN": 3.39, "PBEsol": 3.18, "LAK": 3.48}], "agreement": {"margin": 0.02, "all methods": {"on_each_member's_sign": {"agree": 5, "disagree": 0}, "on_each_pair's_order": {"agree": 9, "disagree": 0, "too_close_to_tell": 1}}, "PBEsol against r²SCAN": {"on_each_member's_sign": {"agree": 5, "disagree": 0}, "on_each_pair's_order": {"agree": 9, "disagree": 0, "too_close_to_tell": 1}, "mean_difference": -0.132, "mean_absolute_difference_as_percent_of_the_mean_size": 4.5, "mean_absolute_difference_in_changes_between_members_as_percent_of_their_mean_size": 9.5}, "LAK against r²SCAN": {"on_each_member's_sign": {"agree": 5, "disagree": 0}, "on_each_pair's_order": {"agree": 10, "disagree": 0}, "mean_difference": 0.078, "mean_absolute_difference_as_percent_of_the_mean_size": 2.6, "mean_absolute_difference_in_changes_between_members_as_percent_of_their_mean_size": 5.7}}}, {"quantity": "the least work of separation that was found, with the foreign atoms free to take either face, in J/m²", "methods_and_checks": ["Plane-wave DFT, at 0 K, with the other methods as single points. A join with foreign atoms is in the lowest form that was found with the conductors' faces free to rearrange, and not as a process would leave it. Leads of one conductor are aligned or twinned, so their clean join has no ordinary grain boundary and little or no resistance, whereas two conductors' has its own. Its values can differ twofold between nearly tied forms, or between repeats. The work of separation is the least that was found for a cut at the join, with the foreign atoms free to take any place on either face, so a fast crack may need more. The leads' atoms only relax after each such move, though that can rebuild a face. None comes from or goes to the bulk on parting, so the faces keep any vacancies of the join. Works of adhesion missed our lab check, on 12 similar pairs, nearly all with Cu. Clean cells at 0 K differed from the measurements, most of which were made hot, by 99% of their size on average (10 too high)."], "members": [{"member": "C", "note": "It has 7.7 per nm². 4:11 cells of TiSi2:Mo, with their closest rows 13° apart and strains of up to 2.0%. From the bottom up, the repeat's layers of atoms around the C are 8 Si + 4 Ti / 10 Mo + 3 C / 3 C / 11 Mo / 11 Mo, with 2.2, 0.9, 1.5 and 2.2 Å between their mean heights. The plane there that the fewest bonds between the leads' atoms cross has 63% as many as in the lower crystal, counting a bond as fading from 2.8 to 3.12 Å. On parting, 5 Si + 1 Ti of the leads moved by over 1 Å (up to 1.6), and the work includes whatever that rebuilding gains.", "r²SCAN": 2.97, "PBEsol": 3.49, "RPBE": 2.59}, {"member": "Cl", "note": "It has 7.7 per nm². 4:11 cells of TiSi2:Mo, with their closest rows 13° apart and strains of up to 2.0%. From the bottom up, the repeat's layers of atoms around the Cl are 8 Si + 4 Ti / 3 Cl + 3 Mo + 2 Si + 2 Ti / 1 Cl / 6 Si + 2 Cl + 2 Ti (over 0.8 Å) / 11 Mo / 11 Mo, with 2.3, 1.0, 1.4, 2.1 and 2.2 Å between their mean heights. The plane there that the fewest bonds between the leads' atoms cross has 49% as many as in the lower crystal, counting a bond as fading from 2.8 to 3.12 Å. On parting, 3 Si + 1 Ti of the leads moved by over 1 Å (up to 3.2), and the work includes whatever that rebuilding gains.", "r²SCAN": 0.86, "PBEsol": 1.21, "RPBE": 0.4}, {"member": "F", "note": "It has 7.7 per nm². 4:11 cells of TiSi2:Mo, with their closest rows 13° apart and strains of up to 2.0%. From the bottom up, the repeat's layers of atoms around the F are 8 Si + 4 Ti / 8 Si + 4 Ti / 6 F + 4 Si + 3 Ti (over 1.3 Å) / 6 Si + 3 Mo + 2 Ti (over 0.8 Å) / 11 Mo, with 2.1, 2.4, 2.1 and 2.2 Å between their mean heights. The plane there that the fewest bonds between the leads' atoms cross has 57% as many as in the lower crystal, counting a bond as fading from 2.8 to 3.12 Å. On parting, 2 Si of the leads moved by over 1 Å (up to 1.3), and the work includes whatever that rebuilding gains.", "r²SCAN": 1.47, "PBEsol": 1.7, "RPBE": 0.92}, {"member": "N", "note": "It has 7.7 per nm². 4:11 cells of TiSi2:Mo, with their closest rows 13° apart and strains of up to 2.0%. From the bottom up, the repeat's layers of atoms around the N are 8 Si + 4 Ti / 8 Si + 4 Ti / 9 Mo + 4 N / 2 N / 11 Mo / 11 Mo, with 2.2, 2.1, 1.0, 1.4 and 2.2 Å between their mean heights. The plane there that the fewest bonds between the leads' atoms cross has 65% as many as in the lower crystal, counting a bond as fading from 2.8 to 3.12 Å. On parting, 2 Mo + 1 Si of the leads moved by over 1 Å (up to 3.7), and the work includes whatever that rebuilding gains.", "r²SCAN": 2.8, "PBEsol": 3.25, "RPBE": 2.22}, {"member": "O", "note": "It has 7.7 per nm². 4:11 cells of TiSi2:Mo, with their closest rows 13° apart and strains of up to 2.0%. From the bottom up, the repeat's layers of atoms around the O are 8 Si + 4 Ti / 8 Si + 4 Ti / 5 Si + 4 Ti + 3 O (over 0.8 Å) / 7 Si + 3 O + 2 Mo + 2 Ti (over 1.5 Å) / 11 Mo, with 2.1, 2.1, 2.3 and 2.3 Å between their mean heights. The plane there that the fewest bonds between the leads' atoms cross has 55% as many as in the lower crystal, counting a bond as fading from 2.8 to 3.12 Å. On parting, 2 Si of the leads moved by over 1 Å (up to 1.7), and the work includes whatever that rebuilding gains.", "r²SCAN": 1.81, "PBEsol": 2.1, "RPBE": 1.24}], "agreement": {"margin": 0.05, "all methods": {"on_each_member's_sign": {"agree": 5, "disagree": 0}, "on_each_pair's_order": {"agree": 10, "disagree": 0}}, "PBEsol against r²SCAN": {"on_each_member's_sign": {"agree": 5, "disagree": 0}, "on_each_pair's_order": {"agree": 10, "disagree": 0}, "mean_difference": 0.368, "mean_absolute_difference_as_percent_of_the_mean_size": 18.6, "mean_absolute_difference_in_changes_between_members_as_percent_of_their_mean_size": 13.3}, "RPBE against r²SCAN": {"on_each_member's_sign": {"agree": 5, "disagree": 0}, "on_each_pair's_order": {"agree": 10, "disagree": 0}, "mean_difference": -0.508, "mean_absolute_difference_as_percent_of_the_mean_size": 25.6, "mean_absolute_difference_in_changes_between_members_as_percent_of_their_mean_size": 9.2}}}]}